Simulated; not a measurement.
{"formula": "Sc5Sb2As", "space_group": "Pnma", "property": "relaxed structure and formation energy", "method": {"name": "r²SCAN", "program": "dft", "known_error": "On compounds other than oxides and halides in our tests, it missed measured formation enthalpies by 0.06 eV per atom and volumes by 1.6% on average. Its competing phases and elements may have used any of our builds. Put on one zero, their energies agreed within 0.13 meV per atom in nine of ten, but about one magnetic run in fifty ended in another state."}, "notes": ["A learned potential took the relaxation's first steps, and DFT finished it. No distortion of lower symmetry was looked for, except any that an order of spins or orbitals brings, so the crystal may be unstable against one.", "The values with spin–orbit coupling rest on a further run, with no atom moved and the spins started along c. All the others leave it out.", "The hull is built from a list of measured and predicted phases of these elements, in the same method. Most of those were relaxed by a learned potential and then loosely by DFT, which in a few left the potential's cell as it was.", "In our tests the cohesive energies of 22 transition metals missed by 0.4 eV per atom on average, and a compound carries its elements' errors in proportion.", "The states at the Fermi level are averaged over about 0.1 eV.", "A label such as Sc1 counts that element's sites, in the structure's order.", "Our list of phases has no other structure of this formula, so none was compared."], "caution": "Some of these results are doubtful; see the notes after them.", "structure": {"cell": {"a": 11.14, "b": 8.492, "c": 7.456}, "sites": [["Sc", "4c", 0.0028, 0.25, 0.0344], ["Sc", "4c", 0.2136, 0.25, 0.3412], ["Sc", "4c", 0.2908, 0.25, 0.8602], ["Sc", "8d", 0.064, 0.0554, 0.6869], ["Sb", "8d", 0.1732, 0.5107, 0.0707], ["As", "4c", 0.4789, 0.25, 0.0843]], "relaxed_in": "r²SCAN", "before_relaxation": {"source": "a guess, made by putting other elements into another crystal's structure, and relaxing or resizing it with learned potentials", "space_group": "Pnma", "cell": {"a": 11.104, "b": 8.542, "c": 7.437}, "sites": [["Sc", "4c", 0.0031, 0.25, 0.0331], ["Sc", "4c", 0.2158, 0.25, 0.3378], ["Sc", "4c", 0.2931, 0.25, 0.8555], ["Sc", "8d", 0.0625, 0.0542, 0.6861], ["Sb", "8d", 0.1739, 0.5097, 0.0677], ["As", "4c", 0.4792, 0.25, 0.0877]]}}, "values": {"formation_energy_eV_per_atom": -1.095, "energy_above_hull_meV_per_atom": 0, "cohesive_energy_eV_per_atom": 4.61, "band_gap_eV": 0.0, "states_at_fermi_level_per_eV_per_atom": 0.73, "unenhanced_sommerfeld_coefficient_mJ_per_K2_per_mol_of_atoms": 1.73, "density_g_per_cm3": 5.12, "volume_Å3_per_atom": 22.04, "magnetic_order": "ferromagnetic", "kind_of_order_is_decided_in_this_method": false, "net_moment_μB_per_formula_unit": 0.63, "formation_energy_with_spin_orbit_eV_per_atom": -1.094, "band_gap_with_spin_orbit_eV": 0.0, "states_at_fermi_level_with_spin_orbit_per_eV_per_atom": 0.72, "dimensions_of_bonding": 3, "is_polar": false, "nearest_neighbours_Å": {"Sc–As": 2.67, "Sc–Sb": 2.93}, "neighbours": {"Sc1": "1 As at 2.86 Å, 4 Sb at 2.93 Å and 7 Sc at 3.15 to 3.46 Å", "Sc2": "2 As at 2.67 and 3.52 Å, 4 Sb (2 at 2.94 and 2 at 3.03 Å) and 7 Sc at 3.28 to 3.77 Å", "Sc3": "1 As at 2.68 Å, 4 Sb (2 at 2.99 and 2 at 3.01 Å) and 7 Sc at 3.28 to 3.77 Å", "Sc4": "2 As at 2.75 and 2.78 Å (107° apart), 3 Sb (1 at 3.08, 1 at 3.16 and 1 at 3.22 Å) and 7 Sc at 3.15 to 3.49 Å", "Sb": "9 Sc at 2.93 to 3.22 Å", "As": "8 Sc (7 at 2.67 to 2.86 and 1 at 3.52 Å)"}, "lowest_mixture_of_other_formulas": [{"formula": "Sc2Sb", "space_group": "P4/nmm", "share_of_atoms": 0.75, "formation_energy_eV_per_atom": -0.899, "structure_is_from": "the Materials Project"}, {"formula": "ScAs", "space_group": "Fm-3m", "share_of_atoms": 0.25, "formation_energy_eV_per_atom": -1.593, "structure_is_from": "the Materials Project"}], "energy_above_that_mixture_meV_per_atom": -22}, "notes_on_the_results": {"notes": ["The formation energy is relative to hcp Sc (ferromagnetic in r²SCAN, unlike the real metal; the moments lower that metal by about 40 meV per Sc atom), rhombohedral Sb and black As (not its usual form).", "The relaxed crystal is itself among the listed phases, one built by analogy with a form of Ba₅Sb₂As.", "The magnetic order is undecided, since the lowest states are too close to rank with confidence. DFT often gives a metal weak moments that the real one lacks, so this one's may not be real."]}, "run_times": {"relaxation_and_ground_state": ["The learned potential PET-MAD, first guess at the structure, which DFT may not use (32 atoms): 16 s on 4 vCPUs (AMD EPYC).", "r²SCAN single point, 17 runs: from 18 s (32 atoms, 72 k-points, light settings) to 6.3 min (32 atoms, 72 k-points, spin-polarised, light settings) on 16 vCPUs, summing to 29 min.", "r²SCAN relaxation, 2 runs (32 atoms, 72 k-points): 37 s (4 steps) and 1.8 min (spin-polarised, 6 steps) on 16 vCPUs.", "r²SCAN single point with band energies (32 atoms, 144 k-points, bands at 89 k-points, spin-polarised): 4.2 min on 16 vCPUs (Intel Xeon).", "r²SCAN single point with density of states (32 atoms, 36 k-points, 288-point k-mesh for the density of states, spin-polarised): 74 s on 16 vCPUs (Intel Xeon).", "r²SCAN+SOC single point with density of states (32 atoms, 36 k-points, 288-point k-mesh for the density of states): 8.2 min on 16 vCPUs (Intel Xeon).", "Together these used 12 vCPU-hours."]}}